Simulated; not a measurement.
{"formula": "CaCo3V4O12", "space_group": "P1", "property": "altermagnetism and spin splitting", "method": {"name": "r²SCAN+U (U = 2.3 eV on Co and 1 eV on V)", "program": "dft", "known_error": "Its classing of a given order agreed with a second analysis for all 137 antiferromagnets in our tests, so it is as sure as the calculated order and structure."}, "notes": ["These values belong to the calculated collinear order, which may well not be the real one, and another order would have others.", "The remaining notes are on the crystal's structure and ground state.", "In our tests on oxides, the gap in r²SCAN with a U missed measured ones by 0.5 eV on average, and was about as often too wide as too narrow.", "r²SCAN+U can choose the wrong magnetic order, or give one to a crystal that really has none.", "With a U, an order of the d orbitals can distort a crystal far more than it really does."], "caution": "The crystal's structure or ground state is in some doubt; see the notes after the results.", "values": {"is_altermagnet": false, "largest_spin_moment_within_a_sphere_μB": 2.55}, "structure": {"cell": {"a": 6.353, "b": 6.369, "c": 6.372, "alpha": 109.49, "beta": 109.49, "gamma": 109.25}, "sites": [["Ca", "1a", 0, 0, 0], ["Co", "1a", 0.4522, 0.5022, 0.9561], ["Co", "1a", 0.4961, 0.9592, 0.4531], ["Co", "1a", 0.9979, 0.4905, 0.4939], ["V", "1a", 0.4949, 0.0033, 0.9861], ["V", "1a", 0.5013, 0.4999, 0.491], ["V", "1a", 0.9801, 0.4861, 0.9834], ["V", "1a", 0.9968, 0.9899, 0.4912], ["O", "1a", 0.1049, 0.8163, 0.3046], ["O", "1a", 0.1885, 0.6851, 0.8757], ["O", "1a", 0.2047, 0.3054, 0.4995], ["O", "1a", 0.295, 0.4993, 0.1893], ["O", "1a", 0.297, 0.1155, 0.8239], ["O", "1a", 0.4763, 0.1795, 0.2919], ["O", "1a", 0.5165, 0.8148, 0.6978], ["O", "1a", 0.6909, 0.8859, 0.1879], ["O", "1a", 0.7114, 0.5189, 0.8253], ["O", "1a", 0.8069, 0.6908, 0.5175], ["O", "1a", 0.8219, 0.2909, 0.1147], ["O", "1a", 0.8874, 0.1764, 0.6919]], "relaxed_in": "r²SCAN+U (U = 2.3 eV on Co and 1 eV on V)", "starting_structure": "a measured one from the Crystallography Open Database"}, "ground_state": {"method": "r²SCAN+U", "program": "dft", "energy_above_hull_meV_per_atom": 57, "magnetic_order": "antiferromagnetic", "kind_of_order_is_decided_in_this_method": false}, "notes_on_the_results": {"notes": ["In the calculated order, spins are opposed in all of the Co1–V3 pairs at 3.03 Å and in none of the Co2–V4 pairs at 3.04 Å. An element's sites are numbered as they come in the structure. The real crystal's pattern can be another.", "It isn't an altermagnet, since a translation takes one spin's atoms to the other's, which makes the two spins' bands the same at every k-point. None of the orders that were searched is one.", "The remaining notes are on the crystal's structure and ground state.", "The crystal's relaxation began in space group Im-3 with 20 atoms in the primitive cell, and didn't keep that symmetry.", "The magnetic order is undecided, since the lowest states are too close to rank with confidence.", "The pattern of the opposed spins is in doubt, since the order that was lowest in rougher runs seems to lack a change of structure by which the ground state gained. The gap depends on the order: in r²SCAN+U and on the same k-points, another state, with a net moment of 7.0 μB per formula unit, has a gap that is 0.25 eV narrower."]}}